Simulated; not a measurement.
{"formula": "KInGa2Br8", "space_group": "P-3", "property": "spin–orbit splittings at the band edges", "method": {"name": "r²SCAN with spin–orbit coupling", "program": "dft", "known_error": "In our tests on 11 semiconductors with no atom heavier than tellurium, r²SCAN's split-off energies were typically 5% under the measured ones (in Carrier and Wei, arXiv:cond-mat/0403409), while its gaps are usually too narrow, and its spin splittings have had only one test against measurement (Sakano et al., arXiv:1205.3005)."}, "notes": ["The bands, and so the gap, were made self-consistent with spin–orbit coupling, with no atom moved.", "The crystal has an inversion, which with time reversal keeps every level twofold, so no band's spins are split.", "The remaining notes are on the crystal's structure and ground state.", "The gap of a halide in r²SCAN+rVV10 is typically 25 to 35% too narrow, by our tests."], "values": {"r²SCAN_gap_without_the_coupling_eV": 3.09, "r²SCAN_gap_with_the_coupling_eV": 3.06, "valence_top_at": "A", "conduction_bottom_at": "A", "valence_spin_splitting_meV": 0, "valence_spin_splitting_coefficient_α_eV_Å": 0, "conduction_spin_splitting_meV": 0, "conduction_spin_splitting_coefficient_α_eV_Å": 0}, "structure": {"cell": {"a": 6.712, "c": 10.797}, "sites": [["K", "1a", 0, 0, 0], ["In", "1b", 0, 0, 0.5], ["Ga", "2d", "1/3", "2/3", 0.217], ["Br", "2d", "1/3", "2/3", 0.0013], ["Br", "6g", -0.0012, 0.3397, 0.2852]], "relaxed_in": "r²SCAN+rVV10", "starting_structure": "a calculated one from the Alexandria database"}, "ground_state": {"method": "r²SCAN+rVV10", "program": "dft", "energy_above_hull_meV_per_atom": 38, "magnetic_order": "none"}, "notes_on_the_results": {"notes": ["Without the coupling, neither edge is a threefold level that lies clear of the other bands, so no split-off energy is given."]}, "run_times": {"this_property": ["r²SCAN single point, 2 runs (12 atoms): 11 s (24 k-points) and 25 s (150 k-points) on 4 vCPUs (Intel Xeon).", "r²SCAN single point with band energies, 2 runs (12 atoms, 24 k-points): 12 s (bands at 5 k-points) and 19 s (bands at 30 k-points) on 4 vCPUs (Intel Xeon).", "r²SCAN+SOC single point with band energies (12 atoms, 24 k-points, with a search for the band edges over many further k-points): 14 s on 16 vCPUs (Intel Xeon).", "Together these used 8.2 vCPU-minutes."]}}